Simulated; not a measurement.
{"formula": "TlPt2S3", "space_group": "P-3m1", "property": "Seebeck coefficient against doping and temperature", "of": {"carriers": "electrons"}, "method": {"name": "Boltzmann equation at a constant relaxation time, on r²SCAN's bands with spin–orbit coupling", "program": "The DFT code and BoltzTraP2 26.3.1", "known_error": "In our only tests with gaps over 1 eV in r²SCAN, on three oxides and TiCoSb, whose gaps reach 2.2 eV, it fell short of all 14 measured coefficients, typically by a third."}, "notes": ["BoltzTraP2 interpolated the bands from 282 k-points that symmetry leaves distinct, and misses further points near the edges by about 1 meV.", "Each mass is that of one parabolic band with as many electrons and the same conductivity or Seebeck coefficient. Those are of the electrons alone, and count the undoped crystal's own among them.", "The values without an axis are for grains of all orientations side by side.", "While one sign of carrier conducts, the coefficient depends on how the relaxation time changes with energy, and not on its length. The second set of values has scattering in proportion to the density of states, which in doped crystals missed measurements by more, nearly always falling short, and sometimes had the wrong sign.", "The highest power factor is sought among the dopings of 10¹⁷ to 10²¹ per cm³ that give the coefficient the carriers' own sign, and leave the Fermi level within 0.5 eV of the gap.", "Doping only moves the Fermi level in the static crystal's bands, which is crude at 10²¹ per cm³. Phonon drag and polarons are left out, and whether the crystal can be so doped or so heated isn't calculated."], "caution": "Some of these results are doubtful; see the notes after them.", "structure": {"cell": {"a": 7.136, "c": 6.079}, "sites": [["Tl", "2d", "1/3", "2/3", 0.3736], ["Pt", "1a", 0, 0, 0], ["Pt", "3e", 0.5, 0, 0], ["S", "6i", 0.1698, 0.8302, 0.8075]], "relaxed_in": "r²SCAN", "starting_structure": "a calculated one from the Materials Project"}, "values": {"net_doping_per_cm3": [1e+18, 1e+19, 1e+20, 1e+21], "seebeck_coefficient_microvolt_per_K": {"300 K": [-600, -403, -216, -72], "600 K": [-693, -495, -300, -119], "900 K": [-533, -533, -340, -147]}, "seebeck_coefficient_with_scattering_by_density_of_states_microvolt_per_K": {"300 K": [-518, -323, -145, -32], "600 K": [-629, -431, -239, -84], "900 K": [-478, -487, -295, -119]}, "seebeck_coefficient_by_axis_microvolt_per_K": {"a": {"300 K": [-598, -401, -214, -75], "600 K": [-695, -497, -302, -123], "900 K": [-564, -539, -345, -154]}, "c": {"300 K": [-604, -407, -218, -69], "600 K": [-691, -493, -296, -112], "900 K": [-492, -526, -332, -137]}}, "conductivity_over_relaxation_time_1e18_per_ohm_m_s": {"300 K": [0.059, 0.59, 5.6, 41], "600 K": [0.045, 0.45, 4.3, 35], "900 K": [0.054, 0.36, 3.5, 30]}, "conductivity_over_relaxation_time_by_axis_1e18_per_ohm_m_s": {"a": {"300 K": [0.051, 0.51, 4.8, 35], "600 K": [0.038, 0.38, 3.7, 31], "900 K": [0.046, 0.32, 3.1, 27]}, "c": {"300 K": [0.075, 0.75, 7.2, 53], "600 K": [0.057, 0.57, 5.5, 44], "900 K": [0.069, 0.45, 4.4, 37]}}, "undoped_seebeck_coefficient_microvolt_per_K": {"600 K": -271, "900 K": -235}, "undoped_seebeck_coefficient_with_scattering_by_density_of_states_microvolt_per_K": {"600 K": -114, "900 K": -182}, "undoped_seebeck_coefficient_by_axis_microvolt_per_K": {"a": {"600 K": -354, "900 K": -300}, "c": {"600 K": -173, "900 K": -156}}, "undoped_conductivity_over_relaxation_time_1e18_per_ohm_m_s": {"600 K": 0.00068, "900 K": 0.036}, "undoped_conductivity_over_relaxation_time_by_axis_1e18_per_ohm_m_s": {"a": {"600 K": 0.00055, "900 K": 0.03}, "c": {"600 K": 0.00093, "900 K": 0.049}}, "undoped_carriers_of_each_sign_per_cm3": {"600 K": 9500000000000000.0, "900 K": 6.5e+17}, "fermi_level_above_the_conduction_band_bottom_eV": {"300 K": [-0.11, -0.05, 0.02, 0.13], "600 K": [-0.29, -0.17, -0.05, 0.1], "900 K": [-0.47, -0.32, -0.14, 0.07]}, "conductivity_mass_in_electron_masses": {"300 K": [0.48, 0.48, 0.5, 0.69], "600 K": [0.63, 0.63, 0.65, 0.8], "900 K": [0.79, 0.79, 0.8, 0.94]}, "seebeck_mass_in_electron_masses": {"300 K": [2.3, 2.3, 2.4, 2.5], "600 K": [2.4, 2.4, 2.4, 2.2], "900 K": [2.2, 2.2, 2.2, 2.0]}, "highest_power_factor_over_relaxation_time_1e10_W_per_m_K2_s": {"300 K": 30, "600 K": 57, "900 K": 69}, "doping_at_that_power_factor_per_cm3": {"300 K": 3e+20, "600 K": 5e+20, "900 K": 6e+20}, "seebeck_coefficient_at_that_power_factor_microvolt_per_K": {"300 K": -145, "600 K": -173, "900 K": -185}, "gap_of_these_bands_eV": 1.06}, "ground_state": {"method": "r²SCAN", "program": "dft", "energy_above_hull_meV_per_atom": 0, "magnetic_order": "none"}, "notes_on_the_results": {"notes": ["The undoped crystal's own electrons and holes change the coefficient by 10 μV/K or more up to 10¹⁸ per cm³ at 900 K, and the second set's often at heavier doping and lower temperature too. Those values hang on the gap, and on giving electrons and holes the same relaxation time. r²SCAN usually makes a gap too narrow. HSE06 gives these bands a gap of 1.51 eV.", "The bands have a gap of 1.06 eV, against a gap of 1.14 eV without spin–orbit coupling.", "Within 0.3 eV of their bottom, the conduction bands have minima at a point near k = (0, 0.43, 0.07) (6 valleys) and at a point near k = (0.38, 0, 0.43) (6 valleys, 0.02 eV higher). Here k is in the reciprocal axes of the conventional cell. Valleys with a barrier of under 15 meV between them count as one.", "The undoped values hang on the gap, and the coefficient above all on the assumption that electrons and holes have the same relaxation time. At 600 K they hold only for a perfect crystal, since a real one's defects can outnumber so few carriers. At 300 K the gap is too wide for the sums to give them.", "The remaining notes are on the crystal's structure and ground state.", "Without spin–orbit coupling, a narrow gap in r²SCAN of a compound of Sb, Te, Hg or Tl can be too wide as well as too narrow."]}, "run_times": {"this_property": ["r²SCAN+SOC single point with band energies, 3 runs (12 atoms, 48 k-points): from 29 s (bands at 26 k-points) to 63 s (bands at 159 k-points) on 16 vCPUs (Intel Xeon), summing to 2.3 min.", "BoltzTraP2, band interpolation and Boltzmann transport (12 atoms, 12 bands, 282 irreducible k-points): 3 s on 4 vCPUs (AMD EPYC).", "BoltzTraP2, band interpolation and search for valleys (12 atoms, 12 bands, 282 irreducible k-points): 2 s on 4 vCPUs (AMD EPYC).", "Together these used 37 vCPU-minutes."]}}